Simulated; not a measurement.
{"formula": "Nb6FeRu5", "space_group": "C2/m", "property": "orbital make-up of the electronic states", "method": {"name": "r²SCAN, with Löwdin's projections of the states", "program": "our DFT code", "known_error": "In our tests on 61 crystals, our DFT code and VASP agreed within 0.05 eV on a centre and 1 point on a share nine times in ten, but another choice of orbitals often changes a share by 10 to 60% of itself, and typically moves a centre by 0.1 eV, or by 0.3 for an early metal's d and 0.7 for a metal's p."}, "notes": ["Our DFT code projects the states on free atoms' orbitals, made orthogonal by Löwdin's method, and our own script averages over energy, so counts and shares are approximate.", "A shell's centre is the mean energy of the middle 80% of its filled states, over all its element's atoms, and its marks are the means around their 10% and 90% points. Its count includes its share of the bonds, so a formally empty shell has one too.", "Energies are from the Fermi level, and states are counted down to −12 eV, or −17 for Nb 4d. A shell may have gaps between its marks, so its centre is a mean and needn't be a level. Weight in a distant band can pull a mark far out, and the centre too.", "Densities of states are of both spins, and are converged to about 5%, except beside narrow peaks and in dips. Those at the Fermi level are averaged over about 0.1 eV, so beside a steep edge they take in its tail.", "The rest of the states lies in shells that aren't named, such as most elements' outer s, or in no orbital, as between the atoms. Most metals' empty p shells aren't projected on, so their neighbours' counts and shares take in part of that weight.", "The remaining notes are on the crystal's structure and ground state.", "The crystal's structure is within 0.1 Å of space group Immm.", "r²SCAN puts the magnetic metals Cr, Fe and Co too low in energy beside many of their compounds, so one that has been made can seem unstable, most of all where that element is among its competing phases.", "r²SCAN can give a metal moments that are too large, or that the real one lacks, and can choose the wrong order."], "caution": "The crystal's structure or ground state is in some doubt; see the notes after the results.", "structure": {"cell": {"a": 14.159, "b": 6.275, "c": 4.429, "beta": 107.91}, "sites": [["Nb", "4g", 0, 0.2377, 0], ["Nb", "8j", 0.1611, 0.2439, 0.6627], ["Fe", "2c", 0, 0, 0.5], ["Ru", "2d", 0, 0.5, 0.5], ["Ru", "4i", 0.1773, 0, 0.1809], ["Ru", "4i", 0.3337, 0, 0.8332]], "relaxed_in": "r²SCAN", "starting_structure": "a calculated one from the Alexandria database"}, "values": {"filled_shells": {"Nb 4d": {"electrons_per_atom": 4.1, "centre_eV": -3.19, "lower_mark_eV": -5.2, "upper_mark_eV": -0.7}, "Fe 3d": {"electrons_per_atom": 6.8, "centre_eV": -2.57, "lower_mark_eV": -4.4, "upper_mark_eV": -1.0}, "Ru 4d": {"electrons_per_atom": 7.2, "centre_eV": -3.4, "lower_mark_eV": -5.0, "upper_mark_eV": -1.5}}, "states_at_the_fermi_level_per_eV_per_atom": 0.92, "mean_states_per_eV_per_atom_in_ranges_from_the_fermi_level": {"−1.5 to 0 eV": 0.58, "−0.3 to 0 eV": 0.71, "0 to 0.3 eV": 1.05, "0 to 1.5 eV": 1.39}, "shares_at_the_fermi_level_percent": {"Nb 4d": 58, "Ru 4d": 32, "Fe 3d": 3, "the rest": 7}, "states_at_the_fermi_level_per_eV_per_atom_of_its_element": {"Nb 4d": 1.07, "Fe 3d": 0.34, "Ru 4d": 0.7}}, "ground_state": {"method": "r²SCAN", "program": "our DFT code", "energy_above_hull_meV_per_atom": 65, "magnetic_order": "antiferromagnetic", "kind_of_order_is_decided_in_this_method": false}, "notes_on_the_results": {"notes": ["Within 1.5 eV of the Fermi level the density of states, per eV and atom and averaged over about 0.1 eV, is highest (1.60) at +0.90 eV. Within 1.5 eV of the Fermi level it is lowest (0.42) at −1.05 eV.", "The remaining notes are on the crystal's structure and ground state.", "The magnetic order is undecided, since the lowest states are too close to rank with confidence."]}, "run_times": {"this_property": ["Our DFT code, r²SCAN single point with density of states (24 atoms, 180 k-points, 1,152-point k-mesh for the density of states, spin-polarised): 3.7 min on 16 vCPUs (AMD EPYC)."]}}